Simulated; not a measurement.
{"formula": "Cs8As2Te", "space_group": "Immm", "property": "Bader charges", "method": {"name": "r²SCAN+rVV10, with Bader's analysis of the density", "program": "our DFT code", "known_error": "In our tests on over 100 crystals, our DFT code's and VASP's mean charges of an element differed by 0.01 e in the median, and by about 0.3 e at most, in perchlorates, where our DFT code's match a calculation with all the electrons."}, "notes": ["Sites are numbered by element in the order of the structure's list, and are given only where an element's atoms differ by 0.05 e or more.", "A Bader charge is not an oxidation state: in a salt it's usually smaller, and in an alloy it also counts how the atoms share the space.", "Our own script averages the atoms' charges, and gives any maximum of the density on a bond between two like atoms of a non-metal or metalloid to those atoms.", "The values leave out spin–orbit coupling.", "The remaining notes are on the crystal's structure and ground state.", "Without spin–orbit coupling, a narrow gap in r²SCAN+rVV10 of a compound of Sb, Te, Hg or Tl can be too wide as well as too narrow."], "values": {"mean_charges_e": {"Cs": 0.65, "As": -1.87, "Te": -1.46}, "charges_of_unlike_sites_e": {"Cs1": 0.66, "Cs2": 0.68, "Cs3": 0.63}, "mean_basin_volumes_Å3": {"Cs": 39.7, "As": 54.8, "Te": 60.8}}, "structure": {"cell": {"a": 5.966, "b": 9.212, "c": 18.037}, "sites": [["Cs", "4g", 0, 0.2923, 0], ["Cs", "4i", 0, 0, 0.1663], ["Cs", "8l", 0, 0.2252, 0.3413], ["As", "4j", 0.5, 0, 0.3173], ["Te", "2b", 0, 0.5, 0.5]], "relaxed_in": "r²SCAN+rVV10", "starting_structure": "a calculated one from the Alexandria database"}, "ground_state": {"method": "r²SCAN+rVV10", "program": "our DFT code", "energy_above_hull_meV_per_atom": 0, "magnetic_order": "none"}, "run_times": {"this_property": ["Our DFT code, r²SCAN+rVV10 single point with Bader charges (11 atoms, 80 k-points): 89 s on 4 vCPUs (Intel Xeon)."]}}